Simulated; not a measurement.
{"formula": "Ca3Pd4Al4", "space_group": "Immm", "property": "electric field gradients and quadrupole couplings", "method": {"name": "r²SCAN", "program": "our DFT code", "known_error": "In our tests on 74 crystals, 83 quadrupole couplings of various elements lay typically 10% from the measured ones, and within 25% four times in five, though small ones can be far off."}, "notes": ["The gradients are for atoms at rest. Vzz is the tensor's principal value of largest size. A coupling is the size of eQVzz/h, for the isotope's tabulated quadrupole moment Q (Stone, IAEA, INDC(NDS)-0833, 2021). A site's number counts its element's sites in the structure's order."], "caution": "Some of these results are doubtful; see the notes after them.", "structure": {"cell": {"a": 4.255, "b": 7.204, "c": 13.915}, "sites": [["Ca", "2a", 0, 0, 0], ["Ca", "4j", 0.5, 0, 0.3813], ["Pd", "4h", 0, 0.1986, 0.5], ["Pd", "4i", 0, 0, 0.217], ["Al", "8l", 0, 0.3066, 0.3214]], "relaxed_in": "r²SCAN", "starting_structure": "a calculated one from the Alexandria database"}, "values": {"sites": {"Ca1": {"Vzz_1e21_V_per_m2": -0.64, "asymmetry": 0.02, "isotope": "43Ca", "quadrupole_coupling_size_MHz": 0.634, "highest_NQR_line_MHz": 0.136}, "Ca2": {"Vzz_1e21_V_per_m2": -2.3, "asymmetry": 0.28, "isotope": "43Ca", "quadrupole_coupling_size_MHz": 2.27, "highest_NQR_line_MHz": 0.483}, "Pd1": {"Vzz_1e21_V_per_m2": 11.0, "asymmetry": 0.63, "isotope": "105Pd", "quadrupole_coupling_size_MHz": 175, "highest_NQR_line_MHz": 49.3}, "Pd2": {"Vzz_1e21_V_per_m2": 8.62, "asymmetry": 0.6, "isotope": "105Pd", "quadrupole_coupling_size_MHz": 138, "highest_NQR_line_MHz": 38.9}, "Al": {"Vzz_1e21_V_per_m2": 1.12, "asymmetry": 0.65, "Vzz_axis": "at 85° to its shortest bond (to Pd)", "isotope": "27Al", "quadrupole_coupling_size_MHz": 3.98, "highest_NQR_line_MHz": 1.12}}}, "ground_state": {"method": "r²SCAN", "program": "our DFT code", "energy_above_hull_meV_per_atom": 46, "magnetic_order": "none"}, "notes_on_the_results": {"notes": ["By Löwdin's projections, Al's p orbital along the axis of Vzz holds 0.73 electrons, and the two across it 0.80 each on average. These counts move charge from anions to cations, so they compare only between sites with like neighbours, and to about 0.03 electron. In our tests an imbalance of under 0.2 electron followed the gradient poorly.", "The gradient at Pd1 and Pd2 is what is left of large parts that cancel. In our repeats of gradients over 0.3 × 10²¹ V/m² that passed our other checks, our DFT code's and VASP's sizes differed by over a quarter at 3 of 36 sites of Pd and 12 of 55 of Pt.", "At Ca1, Ca2, Pd1 and Pd2, a coarser mesh of k-points may change the gradient by up to a quarter, or by 0.04 × 10²¹ V/m² where it is small."]}, "run_times": {"this_property": ["Our DFT code, r²SCAN single point with electric field gradients (11 atoms, 960 k-points): 13 s on 16 vCPUs (AMD EPYC).", "Our DFT code, r²SCAN single point with electric field gradients (11 atoms, 432 k-points): 25 s on 4 vCPUs (AMD EPYC).", "Our DFT code, r²SCAN single point (11 atoms, 432 k-points): 29 s on 4 vCPUs (AMD EPYC).", "Together these used 7.1 vCPU-minutes."]}}